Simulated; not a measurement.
{"material": "Hf0.5Zr0.5O2 with La on 3.12% of the cation sites, Al on 3.12% of the cation sites and compensating vacancies on 1.56% of the O sites, stress-free", "wanted": "its permittivity, stiffness and piezoelectric constants", "series": ["Fluorite oxides with 1 La on cation sites, 1 Al on cation sites and 1 anion vacancy, in a cell of 32 formula units, stress-free: the host changes", "Hf0.5Zr0.5O2 with 1 La on cation sites, 1 X on cation sites and 1 anion vacancy, in a cell of 32 formula units, stress-free: the element X changes", "Hf0.5Zr0.5O2 with n La on cation sites, n Al on cation sites and n anion vacancies, in a cell of 32 formula units, stress-free: the number n changes"], "method": "Plane-wave PAW DFT in our DFT code, at 0 K, in a neutral periodic cell of 32 formula units, Hf15Zr15LaAlO63, with a smooth cutoff centred at 570 eV (510 in HSE06). Structures were searched with the learned potential PET-MAD, and relaxed on the forces of r²SCAN+rVV10. The cations are in one fixed quasi-random arrangement. Vacancies and guest anions are on the lowest sites that a search of each stress-free phase found. The search for the tetragonal phase leans against forms in which Hf and Zr lose their eighth bond, so such a form can lie lower. The cell's edges are relaxed and its angles held, but for the monoclinic one. Values in r²SCAN, PBEsol, LDA and HSE06 are each relaxed again in that functional, on its own lattice. Gaps are between the last filled and the first empty level on four k-points that include Γ, after a search for lower electronic states. Optical permittivities and Born charges are by perturbation theory, on k-points that our DFT code refines. The ions' harmonic response, the stiffness and the Berry phases are by finite differences on the k-point (¼, ¼, ¼), and in HSE06 on those four points.", "definitions": "Permittivities are relative and at fixed strain, stiffnesses are at fixed field, and piezoelectric constants are the proper ones. All are those of one domain, with no part from moving walls, hopping defects or a change of phase. Axes 1, 2 and 3 are x, y and z, which lie along or near each cell's a, b and c. In the polar phase a is the long axis, and c points along the polarisation as counted from the fluorite structure. The tetragonal phase has a cell like the fluorite's, and its fourfold axis is that of its largest shift, which is usually a. d33f is along c, with the plane across it clamped. A mean is a third of the trace. The effective polar frequency is that at which one vibration with all the Born charges' strength would give the ions' part of the permittivity. The shifts are means along axis 3, for a field or a strain along it, and linearity is tested only there. Coordinations are Hoppe's effective ones.", "known_errors": ["Mean errors of r²SCAN+rVV10 against measurements at room temperature, with marks that were set beforehand: monoclinic and polar fluorites' static permittivity, 17% on 4 values (mark 25%); bulk yttria-stabilised zirconia's static permittivity, 21% on 4 values (mark 20%) and 44% on 1 change with doping, which misses; doped tetragonal and cubic films' static permittivity, 41% on 6 values (mark 25%), which misses; yttria-stabilised zirconia's optical permittivity, 9% on 1 value (mark 10%).", "For HfO2 and its alloys alone, the sizes were off by these amounts: static permittivity −31 to +145% (8 values).", "For ZrO2 and its alloys alone, the sizes were off by these amounts: static permittivity −11 to +27% (6 values); optical permittivity +9% (1 value).", "Laboratories differ by up to about half on these permittivities. Stiffnesses, piezoelectric constants, strained films and uncompensated vacancies weren't checked against measurements.", "Against denser k-meshes, in one or two doped cells, the semilocal permittivities, stiffnesses and e33 moved by 0.2% at most, and the shears' e by under 2%, but the one k-point splits tetragonal HfO2's two equal principal values by up to 6%.", "In 16 polar cells VASP, along our DFT code's patterns of shifts, differed on average by 2.9% in the ions' part of ε33, 3.7% in e33 and 0.6% in C33.", "In 3 doped hafnias, the standard deviation between two or three quasi-random arrangements was 0 to 2% in the monoclinic phase's mean static permittivity, 1 to 5% in the polar one's, 18 to 39% in the tetragonal one's and 7 to 43% in e33.", "In 5 doped zirconias, the standard deviation between two or three quasi-random arrangements was 0 to 1% in the monoclinic phase's mean static permittivity, 1 to 10% in the polar one's, 2 to 7% in the tetragonal one's and 3 to 32% in e33."], "doubts": ["Some of these results are doubtful; see the notes after them."], "phases": {"polar orthorhombic (Pca2₁)": {"mean_static_permittivity": {"r²SCAN+rVV10": 23.2, "r²SCAN": 23.9, "PBEsol": 24.5, "LDA": 23.1, "HSE06": 23.1}, "static_permittivity_11_22_33": {"r²SCAN+rVV10": [20.8, 23.8, 24.9], "r²SCAN": [21.5, 24.8, 25.6], "PBEsol": [22.0, 25.7, 25.7], "LDA": [20.8, 24.2, 24.3], "HSE06": [20.7, 23.8, 24.8]}, "mean_optical_permittivity": {"r²SCAN+rVV10": 4.86, "r²SCAN": 4.83, "PBEsol": 5.28, "LDA": 5.29, "HSE06": 4.51}, "e33_C_per_m2": {"r²SCAN+rVV10": -1.68, "r²SCAN": -1.45, "PBEsol": -1.56, "LDA": -1.86, "HSE06": -1.38}, "e31_C_per_m2": {"r²SCAN+rVV10": -1.39, "r²SCAN": -1.6, "PBEsol": -1.34, "LDA": -1.11, "HSE06": -1.67}, "e32_C_per_m2": {"r²SCAN+rVV10": -1.73, "r²SCAN": -1.7, "PBEsol": -1.64, "LDA": -1.65, "HSE06": -1.64}, "e15_C_per_m2": {"r²SCAN+rVV10": -0.2, "r²SCAN": -0.24, "PBEsol": -0.19, "LDA": -0.14, "HSE06": -0.26}, "e24_C_per_m2": {"r²SCAN+rVV10": 0.54, "r²SCAN": 0.55, "PBEsol": 0.58, "LDA": 0.57, "HSE06": 0.48}, "d33_pm_per_V": {"r²SCAN+rVV10": -3.3, "r²SCAN": -2.4, "PBEsol": -3.1, "LDA": -4.3, "HSE06": -2.0}, "d31_pm_per_V": {"r²SCAN+rVV10": -1.7, "r²SCAN": -2.8, "PBEsol": -1.7, "LDA": -0.5, "HSE06": -3.3}, "d32_pm_per_V": {"r²SCAN+rVV10": -3.2, "r²SCAN": -3.0, "PBEsol": -3.1, "LDA": -3.1, "HSE06": -2.7}, "d15_pm_per_V": {"r²SCAN+rVV10": -2.2, "r²SCAN": -2.9, "PBEsol": -2.3, "LDA": -1.7, "HSE06": -3.2}, "d24_pm_per_V": {"r²SCAN+rVV10": 6.0, "r²SCAN": 6.2, "PBEsol": 7.0, "LDA": 6.5, "HSE06": 5.3}, "d33f_pm_per_V": {"r²SCAN+rVV10": -4.85, "r²SCAN": -4.09, "PBEsol": -4.62, "LDA": -5.49, "HSE06": -3.74}, "C11_C22_C33_GPa": {"r²SCAN+rVV10": [364, 355, 347], "r²SCAN": [350, 357, 355], "PBEsol": [349, 343, 338], "LDA": [373, 355, 341], "HSE06": [347, 369, 369]}, "C23_C13_C12_GPa": {"r²SCAN+rVV10": [111, 102, 138], "r²SCAN": [113, 99, 130], "PBEsol": [110, 103, 134], "LDA": [112, 111, 147], "HSE06": [117, 97, 129]}, "C44_C55_C66_GPa": {"r²SCAN+rVV10": [90, 88, 121], "r²SCAN": [89, 83, 115], "PBEsol": [83, 82, 114], "LDA": [88, 89, 123], "HSE06": [91, 82, 115]}, "Hill_bulk_and_shear_moduli_GPa": {"r²SCAN+rVV10": [196, 106], "r²SCAN": [194, 104], "PBEsol": [191, 100], "LDA": [201, 105], "HSE06": [196, 105]}, "gap_eV": {"r²SCAN+rVV10": 3.99, "r²SCAN": 4.0, "PBEsol": 3.51, "LDA": 3.5, "HSE06": 5.09}, "lattice_constants_A": {"r²SCAN+rVV10": [5.25, 5.027, 5.081], "r²SCAN": [5.265, 5.041, 5.098], "PBEsol": [5.241, 5.024, 5.075], "LDA": [5.197, 4.985, 5.03], "HSE06": [5.256, 5.038, 5.093]}, "what_explains_them_in_r²SCAN+rVV10": {"volume_per_cation_site_A3": 33.52, "density_g_per_cm3": 8.08, "by_element": {"La": {"coordination": 6.4, "bond_A": 2.414, "bader_charge_e": 2.12, "mean_born_charge_e": 4.24, "shift_against_O_pm_per_MV_per_cm": 0.89, "shift_against_O_pm_per_percent_of_strain": -1.89}, "Hf": {"coordination": 6.7, "bond_A": 2.128, "bader_charge_e": 2.72, "mean_born_charge_e": 5.21, "shift_against_O_pm_per_MV_per_cm": 0.82, "shift_against_O_pm_per_percent_of_strain": -1.11}, "Zr": {"coordination": 6.7, "bond_A": 2.143, "bader_charge_e": 2.69, "mean_born_charge_e": 5.31, "shift_against_O_pm_per_MV_per_cm": 0.85, "shift_against_O_pm_per_percent_of_strain": -1.13}, "Al": {"coordination": 4.7, "bond_A": 1.903, "bader_charge_e": 2.59, "mean_born_charge_e": 3.38, "shift_against_O_pm_per_MV_per_cm": 0.44, "shift_against_O_pm_per_percent_of_strain": -2.09}, "O": {"coordination": 3.3, "bond_A": 2.128, "bader_charge_e": -1.36, "mean_born_charge_e": -2.63}}, "largest_shear_stress_that_the_held_shape_leaves_GPa": 0.7, "anions'_mean_polar_shift_A": 0.277, "vacancies'_and_guest_anions'_sites": [{"what": "anion vacancy", "bonded_sites": ["Hf", "La", "Zr"], "nearest_dopant_A": 2.0}], "effective_polar_frequency_per_cm": 303, "ions'_part_of_the_permittivity_33": {"linear": 20.2, "between fields of ±1 MV/cm": 20.2}, "with_the_ions_clamped": {"e33_C_per_m2": 0.55, "C33_GPa": 421}, "ions'_part_of_e33_C_per_m2": {"linear": -2.23, "between strains of ±0.5%": -2.23}}}, "tetragonal (P4₂/nmc)": {"mean_static_permittivity": {"r²SCAN+rVV10": 35.6, "r²SCAN": 33.9, "PBEsol": 32.6, "LDA": 37.0, "HSE06": 31.6}, "static_permittivity's_principal_values": {"r²SCAN+rVV10": [26.2, 30.9, 49.8], "r²SCAN": [26.8, 30.5, 44.6], "PBEsol": [27.1, 30.4, 40.1], "LDA": [28.2, 35.8, 47.0], "HSE06": [25.9, 28.8, 40.0]}, "mean_optical_permittivity": {"r²SCAN+rVV10": 4.88, "r²SCAN": 4.86, "PBEsol": 5.31, "LDA": 5.33, "HSE06": 4.54}, "gap_eV": {"r²SCAN+rVV10": 4.48, "r²SCAN": 4.45, "PBEsol": 3.92, "LDA": 4.0, "HSE06": 5.65}, "lattice_constants_A": {"r²SCAN+rVV10": [5.13, 5.105, 5.089], "r²SCAN": [5.143, 5.122, 5.101], "PBEsol": [5.118, 5.103, 5.083], "LDA": [5.072, 5.055, 5.04], "HSE06": [5.132, 5.114, 5.092]}, "share_of_Hf_and_Zr_with_eight_bonds_of_those_that_vacancies_allow": {"r²SCAN+rVV10": 0.42, "r²SCAN": 0.42, "PBEsol": 0.42, "LDA": 0.69, "HSE06": 0.42}, "no_value": {"r²SCAN+rVV10": "It's unstable against some strain, so nothing that rests on its stiffness is given."}, "what_explains_them_in_r²SCAN+rVV10": {"volume_per_cation_site_A3": 33.31, "density_g_per_cm3": 8.131, "by_element": {"La": {"coordination": 8.9, "bond_A": 2.516, "bader_charge_e": 2.17, "mean_born_charge_e": 4.17, "shift_against_O_pm_per_MV_per_cm": 2.04}, "Hf": {"coordination": 6.8, "bond_A": 2.143, "bader_charge_e": 2.74, "mean_born_charge_e": 5.28, "shift_against_O_pm_per_MV_per_cm": 1.31}, "Zr": {"coordination": 6.6, "bond_A": 2.139, "bader_charge_e": 2.69, "mean_born_charge_e": 5.37, "shift_against_O_pm_per_MV_per_cm": 1.57}, "Al": {"coordination": 4.3, "bond_A": 1.85, "bader_charge_e": 2.59, "mean_born_charge_e": 3.2, "shift_against_O_pm_per_MV_per_cm": 3.0}, "O": {"coordination": 3.3, "bond_A": 2.133, "bader_charge_e": -1.37, "mean_born_charge_e": -2.65}}, "largest_shear_stress_that_the_held_shape_leaves_GPa": 1.0, "anions'_mean_tetragonal_shift_along_a_b_c_A": [0.16, 0.05, 0.05], "vacancies'_and_guest_anions'_sites": [{"what": "anion vacancy", "bonded_sites": ["Hf", "Hf", "Hf", "La"], "nearest_dopant_A": 2.4}], "effective_polar_frequency_per_cm": 235, "ions'_part_of_the_permittivity_33": {"linear": 32.2, "between fields of ±1 MV/cm": 37.3}}}, "monoclinic (P2₁/c)": {"mean_static_permittivity": {"r²SCAN+rVV10": 19.1, "r²SCAN": 19.6, "PBEsol": 20.0, "LDA": 18.9, "HSE06": 19.0}, "static_permittivity's_principal_values": {"r²SCAN+rVV10": [16.1, 20.2, 21.0], "r²SCAN": [16.6, 20.6, 21.5], "PBEsol": [16.9, 21.1, 22.1], "LDA": [15.9, 20.0, 20.9], "HSE06": [16.4, 19.9, 20.7]}, "mean_optical_permittivity": {"r²SCAN+rVV10": 4.68, "r²SCAN": 4.65, "PBEsol": 5.07, "LDA": 5.08, "HSE06": 4.34}, "Hill_bulk_and_shear_moduli_GPa": {"r²SCAN+rVV10": [186, 91]}, "gap_eV": {"r²SCAN+rVV10": 3.92, "r²SCAN": 3.98, "PBEsol": 3.46, "LDA": 3.4, "HSE06": 5.09}, "lattice_constants_A": {"r²SCAN+rVV10": [5.298, 5.117, 5.188], "r²SCAN": [5.327, 5.138, 5.189], "PBEsol": [5.298, 5.117, 5.18], "LDA": [5.242, 5.072, 5.147], "HSE06": [5.323, 5.141, 5.176]}, "what_explains_them_in_r²SCAN+rVV10": {"angles_deg": [90.0, 90.0, 98.8], "volume_per_cation_site_A3": 34.76, "density_g_per_cm3": 7.793, "by_element": {"La": {"coordination": 5.9, "bond_A": 2.367, "bader_charge_e": 2.13, "mean_born_charge_e": 4.32, "shift_against_O_pm_per_MV_per_cm": 0.75}, "Hf": {"coordination": 6.6, "bond_A": 2.121, "bader_charge_e": 2.72, "mean_born_charge_e": 5.15, "shift_against_O_pm_per_MV_per_cm": 0.55}, "Zr": {"coordination": 6.6, "bond_A": 2.137, "bader_charge_e": 2.68, "mean_born_charge_e": 5.22, "shift_against_O_pm_per_MV_per_cm": 0.57}, "Al": {"coordination": 5.5, "bond_A": 1.963, "bader_charge_e": 2.6, "mean_born_charge_e": 3.5, "shift_against_O_pm_per_MV_per_cm": 0.99}, "O": {"coordination": 3.4, "bond_A": 2.128, "bader_charge_e": -1.36, "mean_born_charge_e": -2.59}}, "largest_shear_stress_that_the_held_shape_leaves_GPa": 1.2, "vacancies'_and_guest_anions'_sites": [{"what": "anion vacancy", "bonded_sites": ["Hf", "La", "Zr"], "nearest_dopant_A": 2.1}], "effective_polar_frequency_per_cm": 336, "ions'_part_of_the_permittivity_33": {"linear": 15.4, "between fields of ±1 MV/cm": 15.4}}}}, "changes": {"from": "Hf0.5Zr0.5O2, stress-free", "the polar phase's mean static permittivity": {"r²SCAN+rVV10": 0.3, "r²SCAN": 0.3, "PBEsol": 0.3, "LDA": 0.4, "HSE06": 0.4, "methods_agree_on_the_sign": "yes"}, "the polar phase's e33, in C/m²": {"r²SCAN+rVV10": -0.16, "r²SCAN": -0.08, "PBEsol": -0.12, "LDA": -0.25, "HSE06": -0.03, "methods_agree_on_the_sign": "yes"}, "the polar phase's d33 with its plane clamped, in pm/V": {"r²SCAN+rVV10": -0.97, "r²SCAN": -0.61, "PBEsol": -0.8, "LDA": -1.33, "HSE06": -0.42, "methods_agree_on_the_sign": "yes"}, "the tetragonal phase's mean static permittivity": {"r²SCAN+rVV10": -24.6, "r²SCAN": -43.4, "PBEsol": -30.8, "LDA": -9.2, "HSE06": -31.3, "methods_agree_on_the_sign": "yes"}, "the monoclinic phase's mean static permittivity": {"r²SCAN+rVV10": 0.6, "r²SCAN": 0.8, "PBEsol": 0.6, "LDA": 0.4, "HSE06": 0.9, "methods_agree_on_the_sign": "yes"}}, "r²SCAN+rVV10_structure_of_the_polar_phase": {"cell_A": [[10.5, 0.0, 0.0], [0.0, 10.054, 0.0], [0.0, 0.0, 10.162]], "fractional_positions": {"La": "0.9964 0.0138 0.9960", "Hf": "0.9811 0.9891 0.5029; 0.0137 0.7559 0.2494; 0.9818 0.4923 0.5076; 0.0148 0.2599 0.7448; 0.7314 0.7620 0.4965; 0.7292 0.2617 0.5094; 0.5195 0.7519 0.7484; 0.5156 0.7582 0.2491; 0.4904 0.4902 0.0001; 0.4830 0.4920 0.5017; 0.5214 0.2621 0.7528; 0.2638 0.9864 0.2541; 0.2328 0.7515 0.0005; 0.2314 0.7591 0.5009; 0.2521 0.2638 0.9910", "Zr": "0.0094 0.7504 0.7516; 0.9793 0.4789 0.9956; 0.0106 0.2658 0.2742; 0.7651 0.9879 0.7450; 0.7630 0.9899 0.2495; 0.7375 0.7530 0.9983; 0.7657 0.4909 0.2555; 0.7307 0.2602 0.0023; 0.4840 0.9864 0.9990; 0.4813 0.9902 0.5030; 0.5160 0.2572 0.2542; 0.2640 0.9837 0.7550; 0.2671 0.4919 0.7484; 0.2656 0.4924 0.2480; 0.2366 0.2566 0.4983", "Al": "0.7659 0.5146 0.7171", "O": "0.8653 0.8505 0.8707; 0.8788 0.8483 0.6207; 0.8670 0.8555 0.3755; 0.8776 0.8415 0.1275; 0.9209 0.5692 0.8116; 0.8134 0.5915 0.5617; 0.9345 0.5864 0.3235; 0.8143 0.5788 0.0662; 0.8972 0.3060 0.9001; 0.8728 0.3642 0.6415; 0.8669 0.3540 0.3900; 0.8826 0.3515 0.1394; 0.9377 0.0767 0.7724; 0.8090 0.0847 0.5519; 0.9402 0.0831 0.3035; 0.8030 0.0893 0.0721; 0.6145 0.8876 0.8741; 0.6294 0.8946 0.6226; 0.6134 0.8946 0.3740; 0.6316 0.8913 0.1240; 0.6841 0.6499 0.8050; 0.5629 0.6636 0.5622; 0.6837 0.6628 0.3156; 0.5654 0.6594 0.0684; 0.6171 0.3870 0.8834; 0.6344 0.4063 0.6355; 0.6175 0.3950 0.3827; 0.6315 0.3947 0.1318; 0.6822 0.1554 0.8190; 0.5632 0.1640 0.5721; 0.6836 0.1626 0.3220; 0.5560 0.1576 0.0724; 0.3670 0.8496 0.8767; 0.3798 0.8526 0.6276; 0.3660 0.8521 0.3772; 0.3833 0.8548 0.1263; 0.4330 0.5889 0.8206; 0.3154 0.5895 0.5673; 0.4333 0.5869 0.3159; 0.3152 0.5817 0.0661; 0.3741 0.3558 0.8708; 0.3852 0.3538 0.6239; 0.3663 0.3562 0.3732; 0.3861 0.3543 0.1224; 0.4255 0.0945 0.8251; 0.3112 0.0879 0.5746; 0.4291 0.0885 0.3228; 0.2920 0.0856 0.0713; 0.1225 0.8780 0.8718; 0.1277 0.8947 0.6254; 0.1147 0.8935 0.3775; 0.1391 0.8782 0.1321; 0.1770 0.6517 0.8216; 0.0664 0.6584 0.5710; 0.1851 0.6597 0.3215; 0.0695 0.6417 0.0759; 0.1286 0.3936 0.8740; 0.1317 0.3913 0.6251; 0.1183 0.4027 0.3784; 0.1272 0.3504 0.1215; 0.1665 0.1475 0.8408; 0.0590 0.1687 0.5521; 0.1819 0.1588 0.3168"}}, "notes_on_the_results": {"doubts": ["In every method the tetragonal cell has distorted with the cell's own period, and only 42 to 69% of the Hf and Zr that could have eight bonds keep them. That can halve its permittivity.", "In r²SCAN+rVV10 the tetragonal cell would deform if it were wholly free, so its permittivity is only that of a held cell. The other methods weren't tested for that."]}, "run_times": ["one phase's search with PET-MAD, and its r²SCAN+rVV10 relaxations in our DFT code, 6 runs (95 atoms): 491 to 1,660 s each on 8 vCPUs (AMD EPYC).", "r²SCAN+rVV10 relaxations and responses to fields and strains, for 3 phases, in our DFT code (95 atoms): 2,453 s on 16 vCPUs (AMD EPYC).", "the phases relaxed again in r²SCAN, in our DFT code, with steps from PET-MAD (95 atoms): 270 s on 8 vCPUs (AMD EPYC).", "r²SCAN relaxations and responses to fields and strains, for 3 phases, in our DFT code (95 atoms): 1,915 s on 16 vCPUs (AMD EPYC).", "the phases relaxed again in PBEsol, in our DFT code, with steps from PET-MAD (95 atoms): 123 s on 8 vCPUs (AMD EPYC).", "PBEsol relaxations and responses to fields and strains, for 3 phases, in our DFT code (95 atoms): 1,227 s on 16 vCPUs (AMD EPYC).", "the phases relaxed again in LDA, in our DFT code, with steps from PET-MAD (95 atoms): 159 s on 8 vCPUs (AMD EPYC).", "LDA relaxations and responses to fields and strains, for 3 phases, in our DFT code (95 atoms): 1,498 s on 16 vCPUs (AMD EPYC).", "HSE06 relaxations and responses to fields and strains, for 3 phases, in our DFT code (95 atoms): 432 s on one H200."]}